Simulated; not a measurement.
{"formula": "Cs2SnP2Se6", "space_group": "P2_1/c", "property": "relaxed structure and ground state", "method": {"name": "r²SCAN", "program": "dft", "spin_orbit_shift_from": {"band gap": "r²SCAN+SOC", "formation energy": "r²SCAN+SOC"}, "in_general": "The crystal is relaxed with density functional theory in a plane-wave PAW code, using r²SCAN, a meta-GGA functional, with spin. DFT starts from a learned potential's guess (PET-MAD or PET-OMat) where that lies near the starting structure, and from the starting structure too where the guess goes far. A few collinear magnetic orders are tried wherever a moment survives, and the relaxation keeps the starting symmetry unless such an order lowers it. All this is at 0 K, for perfectly ordered crystals, without zero-point energy, spin–orbit coupling, a Hubbard U or long-range dispersion forces."}, "values": {"volume_Å3_per_atom": 34.68, "density_g_per_cm3": 4.01, "formation_energy_eV_per_atom": -0.724, "cohesive_energy_eV_per_atom": 3.14, "band_gap_eV": 2.27, "least_direct_gap_eV": 2.27, "formation_energy_with_spin_orbit_eV_per_atom": -0.722, "band_gap_with_spin_orbit_eV": 2.25, "magnetic_order": "none"}, "structure": {"cell": {"a": 10.228, "b": 13.045, "c": 11.472, "beta": 94.43}, "sites": [["Cs", "4e", 0.116, 0.1646, 0.1064], ["Cs", "4e", 0.3422, 0.6559, 0.8401], ["Sn", "4e", 0.2839, 0.0242, 0.7262], ["P", "4e", 0.0157, 0.0402, 0.4137], ["P", "4e", 0.4666, 0.5779, 0.4644], ["Se", "4e", -0.003, 0.5792, 0.7774], ["Se", "4e", 0.1543, 0.6449, 0.1135], ["Se", "4e", 0.2026, 0.1157, 0.429], ["Se", "4e", 0.2494, 0.5607, 0.4419], ["Se", "4e", 0.4662, 0.1949, 0.9141], ["Se", "4e", 0.4621, 0.0927, 0.2094]], "relaxed_in": "r²SCAN", "starting_structure": "a measured one from the Crystallography Open Database", "before_relaxation": {"space_group": "P2_1/c", "cell": {"a": 10.23, "b": 12.99, "c": 10.95, "beta": 94.53}, "sites": [["Cs", "4e", 0.114, 0.1658, 0.0978], ["Cs", "4e", 0.3426, 0.6563, 0.8407], ["Sn", "4e", 0.2774, 0.0184, 0.7303], ["P", "4e", 0.022, 0.0396, 0.4123], ["P", "4e", 0.4707, 0.5792, 0.4663], ["Se", "4e", 0.0004, 0.5792, 0.7695], ["Se", "4e", 0.1366, 0.6526, 0.1178], ["Se", "4e", 0.2126, 0.1068, 0.4346], ["Se", "4e", 0.2551, 0.5718, 0.4591], ["Se", "4e", 0.4426, 0.1911, 0.9076], ["Se", "4e", 0.4643, 0.094, 0.217]]}}, "measured": ["Measured at 293 K: a = 10.230 Å, b = 12.990 Å, c = 10.950 Å and β = 94.53° (Haynes et al., Journal of the American Chemical Society, 2017; COD 4131436). The relaxed volume is 5.2% larger. In the measured cell, the relaxed fractional coordinates put every atom within 0.26 Å of its measured place. One Cs atom's nearest Sn in the measured crystal lies at 4.40 Å, and in the relaxed one those two lie 4.31 Å apart. Either the calculation or the measurement may be at fault, since published coordinates are often much less sure than the cell."], "notes_on_the_results": {"notes": ["Relaxed Cs₂SnP₂Se₆: space group P2_1/c, 44 atoms in the primitive cell, 34.68 Å³ per atom, 4.01 g/cm³", "Neighbours: Cs1 has 10 Se at 3.66 to 4.41 Å [1 more Se at 4.60 Å]. Cs2 has 9 Se at 3.67 to 4.05 Å [1 more Se at 4.76 Å]. Sn has 4 Se at 2.76 to 3.05 Å [SnSe₄, all to one side, with angles of 75 to 159°; 1 more Se at 3.53 Å]. P1 and P2 have 3 Se at 2.14 to 2.23 Å and 1 P at 2.27 to 2.28 Å. Se1, Se4 and Se6 have 1 P at 2.18 to 2.23 Å, 1 Sn at 2.76 to 3.05 Å (P–Se–Sn 81 to 87°) and 3 Cs at 3.69 to 4.01 Å. Se2 has 1 P at 2.21 Å, 1 Sn at 2.83 Å (P–Se–Sn 85°) and 4 Cs at 3.81 to 4.41 Å. Se3 has 1 P at 2.15 Å and 3 Cs (1 at 3.66, 1 at 3.79 and 1 at 3.98 Å). Se5 has 1 P at 2.14 Å and 3 Cs (1 at 3.67, 1 at 3.84 and 1 at 4.37 Å). The shortest Cs–P distance is 3.93 Å.", "Formation energy: −0.724 eV per atom, from bcc Cs (space group Im-3m), grey Sn (space group Fd-3m), black P (space group Cmce; measured enthalpies usually start from red P or else from white P, which lies higher) and trigonal Se (space group P3_121).", "Magnetism: no moments survive from a start with parallel spins.", "Band gap (r²SCAN): 2.27 eV, direct, at Γ.", "Band gap in r²SCAN, with spin–orbit coupling: 2.25 eV, against 2.27 eV without it. With it the gap is direct, or nearly so.", "In r²SCAN the coupling raises the formation energy by 0.002 eV per atom, to −0.722."]}, "run_times": {"this_calculation": ["The learned potential PET-MAD, first guess at the structure, which DFT may not use (44 atoms): 12 s on 4 vCPUs (AMD EPYC).", "r²SCAN single point, 2 runs (44 atoms): 24 s (36 k-points) and 33 s (8 k-points, spin-polarised) on 16 vCPUs (AMD EPYC).", "r²SCAN single point (44 atoms, 4 k-points): 26 s on 4 vCPUs (AMD EPYC).", "r²SCAN relaxation (44 atoms, 8 k-points, 9 steps): 70 s on 16 vCPUs (AMD EPYC).", "r²SCAN single point with band energies, 3 runs (44 atoms, 8 k-points): from 19 s (bands at 5 k-points) to 49 s (bands at 39 k-points) on 16 vCPUs (AMD EPYC), summing to 98 s.", "r²SCAN+SOC single point with band energies (44 atoms, 4 k-points, bands at 12 k-points): 1.8 min on 16 vCPUs (AMD EPYC).", "Together these used 92 vCPU-minutes."]}}